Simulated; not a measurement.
{"formula": "CuFeTeO6", "space_group": "P4_2nm", "property": "magnetic ground state among collinear orders", "method": {"name": "r²SCAN+U (U = 3 eV on Cu and 2.5 eV on Fe)", "program": "dft", "known_error": "On oxides and halides with a U in our tests, it told rightly whether a magnet has a net moment or is an antiferromagnet in 158 of 184, missed measured ordered moments by 0.3 μB on average, and gave an order to 10 of 11 that really have none. Its competing phases and elements may have used one too. Put on one zero, their energies agreed within 0.13 meV per atom in nine of ten, but about one magnetic run in fifty ended in another state."}, "notes": ["The moments are spins alone, and a site's is that within a sphere whose radius is about 0.4 of its atom's shortest bond.", "A label such as O1 counts that element's sites, in the structure's order.", "The values with spin–orbit coupling rest on a further run, with no atom moved and the spins started along c. All the others leave it out.", "In our tests on ten oxides and oxychlorides of divalent Cu, the gap in r²SCAN with a U missed measured ones by 0.4 eV on average, and was from 1.0 too narrow to 0.4 too wide.", "Where Cu is beyond divalent, the gap and the moments can be false: r²SCAN with a U gave both to LaCuO₃, whose films are paramagnetic metals (Wang et al., arXiv:2504.07369, 2025)."], "caution": "Some of these results are doubtful; see the notes after them.", "values": {"magnetic_order": "ferrimagnetic", "kind_of_order_is_decided_in_this_method": true, "net_moment_μB_per_formula_unit": 3.0, "magnetisation_T": 0.37, "site_moments_μB": {"Cu": -0.99, "Fe": 3.94, "O1": -0.03, "O2": -0.09, "O3": -0.04}, "with_spin_orbit": {"sizes_of_spin_moments_μB": {"Cu": 0.99, "Fe": 3.94}, "net_spin_moment_μB_per_formula_unit": 3.0}, "without_it_on_the_same_k_points": {"sizes_of_spin_moments_μB": {"Cu": 0.99, "Fe": 3.94}, "net_spin_moment_μB_per_formula_unit": 3.0}, "list_of_orders": [{"order": "the ground state's order (spins opposed in all of the Cu–Fe pairs at 2.98 Å, all at 3.60 Å and all at 6.08 Å)", "energy_meV_per_magnetic_atom": -142}, {"order": "spins opposed in none of the Cu–Fe pairs at 2.98 Å, all at 3.60 Å and none at 6.08 Å", "energy_meV_per_magnetic_atom": -108}, {"order": "spins opposed in all of the Cu–Fe pairs at 2.98 Å, half at 3.60 Å and all at 6.08 Å", "energy_meV_per_magnetic_atom": -107}, {"order": "spins opposed in all of the Cu–Fe pairs at 2.98 Å, half at 3.60 Å and none at 6.08 Å", "energy_meV_per_magnetic_atom": -103}, {"order": "parallel spins", "energy_meV_per_magnetic_atom": 0}]}, "structure": {"cell": {"a": 4.572, "c": 9.066}, "sites": [["Cu", "2a", 0, 0, 0], ["Fe", "2a", 0, 0, 0.3312], ["Te", "2a", 0, 0, 0.6658], ["O", "4c", 0.1936, 0.1936, 0.5034], ["O", "4c", 0.1921, 0.1921, 0.8289], ["O", "4c", 0.2007, 0.2007, 0.1666]], "relaxed_in": "r²SCAN+U (U = 3 eV on Cu and 2.5 eV on Fe)", "starting_structure": "a calculated one from the Alexandria database"}, "ground_state": {"method": "r²SCAN+U", "program": "dft", "energy_above_hull_meV_per_atom": 46}, "notes_on_the_results": {"notes": ["By their coarse meshes of k-points, the list's energies can be several meV off.", "Spins are opposed in all of the Cu–Fe pairs at 3.00 Å and in all at 3.58 Å.", "This is the lowest state found from 15 collinear starts. The list's distances and energies, per Cu or Fe atom, are from rougher runs with fewer k-points, on the structure relaxed from parallel spins. With the two compared states relaxed and with the full k-points, this state lies 151 meV per Cu or Fe atom below parallel spins. The list leaves out further states, from −94 up. In the list, the state at 0 is a metal."]}}